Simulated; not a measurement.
{"formula": "K4Np3S8", "space_group": "R-3m", "property": "orbital make-up of the electronic states", "method": {"name": "r²SCAN+rVV10, with Löwdin's projections of the states", "program": "our DFT code", "known_error": "In our tests on 61 crystals, our DFT code and VASP agreed within 0.05 eV on a centre and 1 point on a share nine times in ten, but another choice of orbitals often changes a share by 10 to 60% of itself, and typically moves a centre by 0.1 eV, or by 0.3 for an early metal's d and 0.7 for a metal's p."}, "notes": ["Our DFT code projects the states on free atoms' orbitals, made orthogonal by Löwdin's method, and our own script averages over energy, so counts and shares are approximate.", "A shell's centre is the mean energy of the middle 80% of its filled states, over all its element's atoms, and its marks are the means around their 10% and 90% points. Its count includes its share of the bonds, so a formally empty shell has one too.", "Energies are from the valence-band top, and states are counted down to −12 eV, or −17 for K 3p, Np 6d and S 3p. A shell may have gaps between its marks, so its centre is a mean and needn't be a level. Weight in a distant band can pull a mark far out, and the centre too.", "In reality the 5f states of Np are much changed by spin–orbit coupling and by correlation, which are left out, so their figures are only a rough guide.", "The shares of the highest filled and the lowest empty state are means over any states that are degenerate with them. Those within 0.3 eV can differ, since a flatter band nearby can outweigh that state.", "The rest of the states lies in shells that aren't named, such as most elements' outer s, or in no orbital, as between the atoms. Most metals' empty p shells aren't projected on, so their neighbours' counts and shares take in part of that weight.", "The d shell of Np is wide enough to take in part of the neighbours' states, so its weight in the filled states can be too high.", "The remaining notes are on the crystal's structure and ground state.", "A partly filled 5f shell has several states in r²SCAN, and a calculation can end in one that is up to 0.1 eV per atom above the lowest, with another gap and another ranking of the magnetic orders.", "The ground state's moments on neptunium are the spins alone, without the orbital moments that spin–orbit coupling brings. The real moments on neptunium, and their order, may be quite different, or they may vanish.", "r²SCAN puts the filled 5f levels of neptunium too high and the empty ones too low, so the real gap may be much wider than r²SCAN's.", "r²SCAN+rVV10 can choose the wrong magnetic order, or give one to a crystal that really has none."], "values": {"filled_shells": {"K 3p": {"electrons_per_atom": 6.0, "centre_eV": -13.24, "lower_mark_eV": -13.8, "upper_mark_eV": -12.4}, "Np 6d": {"electrons_per_atom": 2.2, "centre_eV": null, "lower_mark_eV": null, "upper_mark_eV": -1.5}, "Np 5f": {"electrons_per_atom": 3.9, "centre_eV": -0.69, "lower_mark_eV": -1.8, "upper_mark_eV": -0.1}, "S 3p": {"electrons_per_atom": 4.7, "centre_eV": -1.81, "lower_mark_eV": -3.0, "upper_mark_eV": -0.8}}, "shares_within_0.3_eV_of_the_valence_band_top_percent": {"Np 5f": 71, "S 3p": 27, "Np 6d": 1, "the rest": 2}, "shares_within_0.3_eV_of_the_conduction_band_bottom_percent": {"Np 5f": 85, "S 3p": 9, "Np 6d": 4, "the rest": 3}, "shares_of_the_highest_filled_state_percent": {"Np 5f": 61, "S 3p": 37, "the rest": 2}, "shares_of_the_lowest_empty_state_percent": {"Np 5f": 90, "S 3p": 5, "Np 6d": 3, "the rest": 2}}, "structure": {"cell": {"a": 8.235, "c": 23.112}, "sites": [["K", "3a", 0, 0, 0], ["K", "3b", 0, 0, 0.5], ["K", "6c", 0, 0, 0.3574], ["Np", "9d", 0.5, 0, 0.5], ["S", "6c", 0, 0, 0.2271], ["S", "18h", 0.1497, 0.8503, 0.1031]], "relaxed_in": "r²SCAN+rVV10", "starting_structure": "a calculated one from the Alexandria database"}, "ground_state": {"method": "r²SCAN+rVV10", "program": "our DFT code", "energy_above_hull_meV_per_atom": 85, "magnetic_order": "antiferromagnetic"}, "notes_on_the_results": {"notes": ["Part of Np 6d lies far down, among the s bands, which pull its lower mark down to −11.6 eV, and can pull its centre too, which comes out at −3.87 eV, so neither is given as a value.", "The highest energy at which K 3p holds most of the states is −12.59 eV, and the next band begins 0.15 eV above that."]}, "run_times": {"this_property": ["Our DFT code, r²SCAN+rVV10 single point with density of states (30 atoms, 3×3×3 k-mesh, 245-point k-mesh for the density of states, spin-polarised): 25 min on 16 vCPUs (Intel Xeon)."]}}